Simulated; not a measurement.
{"formula": "CaGe(BO3)2", "space_group": "R-3", "property": "point defect", "of": {"defect": "F on O's site"}, "method": {"name": "HSE06 supercell at one k-point, with the atoms held where r²SCAN left them after a search in PBEsol, and corrected for its size", "program": "VASP 6.6.1, with our DFT code for the band gap and the permittivities, and pydefect 0.10.1 for the correction"}, "notes": ["Charges from +1 to −1 were calculated, in a supercell of 110 atoms whose images lie 10.8 Å apart. There, at one mean-value k-point, away from Γ, VASP relaxed ten defect structures with PBEsol, and then, with r²SCAN, the best at each charge that the defect held. A relaxation stops, often at its first step in the second functional, once it is predicted to gain under 4 meV more in the first or 8 meV in the second, and that gain is counted. One that runs out of steps may have up to 50 meV left. The size correction (after Kumagai and Oba) uses a static permittivity of 7.5 to 9.4 by axis.", "Only the nearest neighbours are listed, so longer bonds may be left out.", "The remaining notes are on the crystal's structure and ground state.", "The gap in r²SCAN is typically 20 to 30% too narrow, by our tests."], "caution": "Some of these results are doubtful; see the notes after them.", "structure": {"cell": {"a": 4.708, "c": 15.637}, "sites": [["Ca", "3a", 0, 0, 0], ["Ge", "3b", 0, 0, 0.5], ["B", "6c", 0, 0, 0.2335], ["O", "18f", 0.0207, 0.4013, 0.9042]], "relaxed_in": "r²SCAN", "starting_structure": "a calculated one, made by putting other elements into a structure from the Materials Project or the Crystallography Open Database and relaxing it with the learned potential PET-OMat"}, "values": {"host_band_gap_eV": 6.7, "stable_charges": [1, -1], "transition_levels": [{"charges": "+1/-1", "above_valence_band_eV": 4.81, "below_conduction_band_eV": 1.89}]}, "ground_state": {"method": "r²SCAN", "program": "our DFT code", "energy_above_hull_meV_per_atom": 6, "magnetic_order": "none"}, "notes_on_the_results": {"notes": ["VASP then ran HSE06 on three of the defect's structures and on the perfect cell, with the atoms held. Those are the states that were stable in r²SCAN or might become so, and the hybrid hasn't tested any other charge. The valence-band top is the perfect cell's highest level, moved by r²SCAN's step from its k-point to the true top, and the gap of 6.7 eV is HSE06's by our DFT code.", "As the Fermi level rises through the gap, the defect's charge goes from +1 to −1. (+1/−1) lies 4.81 eV above the valence-band top and 1.89 eV below the conduction-band bottom. It takes more than one electron at once (negative U), and there the charge 0 lies 0.26 eV higher.", "Counting from the valence-band top, the study from r²SCAN's energies, in the same gap, has (+1/−1) at 4.82 eV.", "At a charge of +1, it has 1 B at 1.44 Å, where O had 1 B at 1.38 Å and 1 Ge at 1.89 Å (of which 1 Ge is now 2.31 Å away). At a charge of −1, it has 1 B at 1.39 Å, where O had 1 B at 1.38 Å and 1 Ge at 1.89 Å (of which 1 Ge is now 2.73 Å away), and lies 0.9 Å off the site.", "HSE06 often makes so wide a gap too narrow, by a few tenths of an eV or, in the widest, by over 2 eV, so levels may lie further from one edge or both than is given, and one just inside the true gap may be missed."], "on_the_method": {"known_error": "Twenty donors' levels were 0.13 eV from measured ones on average, but the eight deeper than 0.1 eV were 0.3 off and the worst 1.2."}}, "run_times": {"this_property": ["Our DFT code, r²SCAN single point (10 atoms, 100 k-points): 3 s on 4 vCPUs (Intel Xeon 6975P-C).", "Our DFT code, HSE06 single point with band energies (10 atoms, 4×4×4 k-mesh, bands at 1 k-point): 20 s on 16 vCPUs (Intel Xeon).", "Our DFT code, r²SCAN single point with band energies (10 atoms, 196 k-points, bands at 4 k-points): 4 s on 4 vCPUs (AMD EPYC).", "Our DFT code, r²SCAN DFPT Γ-point phonons, permittivity and Born charges with their ground state (10 atoms, 100 k-points, further k-points of its own for the field's response): 17 s on 4 vCPUs (Intel Xeon 6975P-C).", "pydefect, finite-size charge corrections, 11 runs: 2 to 4 s each on 4 vCPUs (AMD EPYC), summing to 33 s.", "Its runs, timed or not, include those on the perfect crystal, and the semilocal search for the defect's structures."]}}